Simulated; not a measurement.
{"film": "amorphous Ga₂O₃", "defect": "one H in an oxygen vacancy", "series": "Single H atoms in oxygen vacancies in amorphous Ga₂O₃, from site to site", "method": "Plane-wave PAW DFT in our DFT code, at the one k-point (¼, ¼, ¼) and at the film's own fixed lattice. r²SCAN found the structures, with the middle of a smooth cutoff at 330 eV in the searches and then at 540 eV. HSE06, DD-PBE0 and HISS are single points at those structures, at 510 eV. DD-PBE0 has 1/ε∞ = 0.307 of exact exchange, by the film's calculated ε∞, and HISS is a double range-separated hybrid. An even number of electrons was relaxed without spin, and then tested for a lower magnetic state in r²SCAN, but in the hybrids only at saddles with a narrow gap. \"HSE06, relaxed\" is no single point, but has each structure converged again in HSE06. At each charge DFT relaxed starting structures about the site, and for a full shell that stayed there a learned potential proposed more. The lowest form at the site was taken, which needn't be the lowest in the cell. Where hops were searched, it then settled, step by step, into any lower minimum that it reaches with its electrons kept, either over less than 0.2 eV or, if that minimum is no hop away, by a way no higher than its lowest hop. Values are for the settled form unless they say otherwise. Only forms with the H on metal were searched, and a hydroxyl beside trapped electrons may lie lower. Further electrons count as the defect's if a metal within 4.2 Å of the H has a good share of them, so their trap may be a new bond beside it. Some starts at −1 moved metals or an O by 1 to 3 Å to make room for one, and how fast such a form arises is unknown. The learned potential followed up only the first round of those starts, and only where that gave a new or lower form. A formation energy has the Fermi level at the conduction edge, counts O from ½O₂ and H from ½H₂ at rest, and has Kumagai and Oba's correction for a charge's images. A level (q/q′) is the Fermi level at which those charges tie. Levels are counted from the same method's conduction edge in the perfect cell, with its atoms at rest, so a negative one is in the gap and a positive one in the band. That edge is at Γ, from a 2×2×2 mesh. Electrons that spread over more than a quarter of the atoms are the band's, and give no value. Atoms' shares and charges, lengths and harmonic wavenumbers are r²SCAN's. A free energy adds the ideal gas and three modes for each atom that comes or goes, and no other change in the film's vibrations or edges. To see whether the glass itself had relaxed, each full shell's form was undone, with any missing O put back in the best of up to 25 holes. A form one hop away wasn't, and may include such a gain. It's the end of one of the lowest few hops, and others may end lower. In, Ga and Zn count as bonded to O within 2.65, 2.35 and 2.5 Å, and to H within 2.45, 2.2 and 2.25. A bond to O is broken or made if it passes that by 0.15 Å on both sides. Coordinates are in Å from the O, the vacant site, the H or the middle of two H.", "film's_making": "The film is modelled by 8 cubic, periodic and stoichiometric cells of 180 atoms, with no surface and no hydrogen of their own. A learned potential cooled each from a melt, at 10 K/ps from 1,900 to 700 K, at no pressure. r²SCAN relaxed the cells to zero pressure, though a cube keeps a shear stress of about 1 GPa, and aged them: it put a vacancy (neutral, and +2) or a proton at each O, or a hydride beside each metal atom, relaxed, undid that and relaxed again, and kept any form that was over 0.04 eV lower with no O–O or metal–metal bond. A wider search can still find lower ones. A sputtered or ALD film isn't made so, and its structure may differ.", "known_errors": "At 34 sites r²SCAN's search was repeated with twice the effort and another seed. Of their 60 forms, 49 kept their energy within 0.05 eV. Seven came out lower, by up to 0.4 eV (about 30% of r²SCAN's gap), and four higher, by up to 0.75. Forms in five compositions were relaxed again in cells eight times as large, in r²SCAN at the lower cutoff and with no new search. Some bare vacancies then gave their electrons to the band, and fell by 0.4 to 1.5 eV (30% of r²SCAN's gap or more), so the small cell can hold forms that a film wouldn't. They were all three neutral ones whose filled level lay within 0.3 eV of the conduction edge, three of 13 from there to 0.7, and seven of nine at +1 within 0.6, but none of 13 deeper forms. With electrons kept at the defect, 39 levels moved by 0.05 eV (root mean square; 4% of that gap), and 81 formation energies by 0.06, but 20 others, in which more than five atoms move over 0.5 Å, by 0.18 (15%). At the same structures, 16 r²SCAN levels differed in VASP by 0.04 eV, and 40 formation energies by 0.07 (root mean squares; 3 and 5% of the gap). From each method's conduction edge, 29 levels lay on average 0.57 eV higher in r²SCAN than in the RPA with G₀W₀'s edge, and 0.40 higher in HSE06 (19 and 14% of G₀W₀'s gap). DD-PBE0's and HISS's differed from the RPA's by 2 and 5% of it (root mean squares), though their gaps are 17% wider. Those tests were made before starts that rearrange the film were added at −1. With about twice the starts, that form's energy then stayed within 0.05 eV at 11 of 16 sites, fell at two, by up to 0.7 eV (about half of r²SCAN's gap), and rose at three, by up to 0.5. In cells eight times as large, 20 forms with two electrons trapped beside one H were relaxed again too. Five of the nine whose filled level lay over r²SCAN's conduction edge or within 0.3 eV of it gave them to the band, but none of 11 deeper ones. With their electrons kept, their levels moved by 0.05 eV (root mean square; 3% of r²SCAN's gap). ", "lab_check": "We found no measured thermodynamic level or formation energy of this defect in an amorphous film, so those and their trends with composition are unchecked. In crystalline ZnO, r²SCAN makes H on an O site a shallow donor, as is observed. Five of hydrogen's harmonic wavenumbers in crystalline ZnO and In₂O₃ were 5.3% from measured ones in r²SCAN (root mean square, with the stretches' anharmonicity taken out), which just misses our bar of 5%. This defect's two were 8% low and 5% high. HSE06's gap of amorphous InGaZnO₄ is 21% under measured ones, and DD-PBE0's and HISS's are 8 to 9% over.", "cell": {"atoms": "Ga72 O108", "side_Å": 12.88, "film's_density_g/cm³": 5.26}, "site": "cell 2, site 148 (Ga3), an O that was chosen at random, apart from its cell's others", "that_O_in_the_perfect_film": {"its_metals_(and_how_many_O_each_has)": "Ga at 1.86 Å (5 O), Ga at 1.86 Å (5 O), Ga at 1.91 Å (5 O)", "Bader_charge_e": -1.34, "electron's_potential_energy_over_the_mean_at_O_eV": -0.17, "atoms_within_3.5_Å_xyz": "O 0.00 0.00 0.00; Ga -0.43 -1.02 1.49; Ga -0.23 1.84 0.11; Ga 1.60 0.06 -1.04; O 1.52 1.94 -0.83; O 1.46 -1.93 -1.29; O -0.69 0.63 2.65; O 1.23 -1.54 2.06; O 0.64 0.10 -2.80; O -2.18 1.80 0.65; O -0.97 2.29 -1.62; Ga 0.09 -1.76 -2.49; O -0.93 -2.87 0.52; O -2.27 -1.13 1.85; O 3.21 -0.22 -0.13; O 0.25 2.93 1.51; Ga 2.96 -0.56 1.71"}, "cell's_gap_eV": {"r²SCAN": 2.5, "HSE06": 3.67, "DD-PBE0": 4.98, "HISS": 4.73, "HSE06, relaxed": 3.7}, "calculated_static_permittivity_in_the_correction": 11.1, "charges": [{"charge": "+1", "starting_structures": "28", "hydrogen_is": "H on metal", "hydrogen": [{"nearest_O_Å": 2.651, "its_metals": "Ga at 1.71 Å (4 O), Ga at 1.77 Å (4 O)", "Bader_charge_e": -0.5}], "from_the_chosen_site_Å": 0.17, "film's_change": {"furthest_move": "Ga by 0.63 Å", "move_over_0.5_Å": "1 Ga"}, "atoms_within_3.5_Å_xyz": "H 0.00 0.00 0.00; Ga -0.05 1.71 -0.07; Ga -0.35 -1.01 1.41; O 1.67 1.79 -1.02; O -0.58 0.61 2.52; O -2.00 1.69 0.48; Ga 2.20 0.07 -1.57; O 1.34 -1.51 1.83; O 1.58 -1.82 -1.37; O -0.83 2.19 -1.77; O -0.83 -2.84 0.37; O -2.18 -1.14 1.74; O 0.83 0.09 -2.99; Ga 0.21 -1.75 -2.62; O 0.40 2.86 1.29; Ga -2.82 0.63 1.75; O 2.34 1.06 2.35", "H's_wavenumbers_cm⁻¹": [1509, 1084, 717], "formation_energy_eV": {"r²SCAN": 4.97, "HSE06": 5.16, "DD-PBE0": 5.82, "HISS": 6.0, "HSE06, relaxed": 5.17}, "of_which_the_images'_correction_in_r²SCAN_eV": 0.14, "to_add_for_a_free_energy_eV": {"for its H, against 0.05 bar of H₂": {"100 °C": 0.32, "250 °C": 0.44}, "note": "Those two gases can't be in equilibrium together. In H₂, water sets a far lower potential for O, which wasn't calculated."}}, {"charge": "0", "starting_structures": "12, of which 3 gave electrons to the conduction band and 1 trapped their charge elsewhere in the film", "hydrogen_is": "H on metal", "hydrogen": [{"nearest_O_Å": 2.502, "its_metals": "Ga at 1.67 Å (3 O), Ga at 1.97 Å (4 O)", "Bader_charge_e": -0.46}], "trapped_electrons": {"of_the_highest_filled_level": "Ga with 4 O has 30% (and gains 0.50 e), Ga with 3 O has 10% (and gains 0.33 e)", "closest_of_those_metals": "Ga–Ga at 2.96 Å, against 3.18 in the perfect film"}, "from_the_chosen_site_Å": 1.22, "film's_change": {"furthest_move": "O by 1.07 Å", "move_over_0.5_Å": "1 O and 2 Ga", "bonds_broken": "1 Ga–O", "bonds_made": "2 Ga–O"}, "trapped_electrons'_Kohn–Sham_level_eV": {"r²SCAN": -0.7, "HSE06": -1.31, "DD-PBE0": -2.43, "HISS": -1.93, "HSE06, relaxed": -1.27}, "formation_energy_eV": {"r²SCAN": 5.71, "HSE06": 5.71, "DD-PBE0": 5.9, "HISS": 6.33, "HSE06, relaxed": 5.71}}, {"charge": "−1", "starting_structures": "105, of which 17 gave electrons to the conduction band, 5 went to another place or bonding and 7 trapped their charge elsewhere in the film", "hydrogen_is": "H on metal", "hydrogen": [{"nearest_O_Å": 2.301, "its_metals": "Ga at 1.65 Å (4 O), Ga at 1.96 Å (5 O)", "Bader_charge_e": -0.49}], "trapped_electrons": {"of_the_highest_filled_level": "Ga with 3 O has 19% (and gains 0.64 e), Ga with 3 O has 19% (and gains 0.59 e)", "closest_of_those_metals": "Ga–Ga at 2.37 Å, against 3.08 in the perfect film"}, "from_the_chosen_site_Å": 0.56, "film's_change": {"furthest_move": "O by 2.18 Å", "move_over_0.5_Å": "5 O and 1 Ga", "bonds_broken": "5 Ga–O", "bonds_made": "5 Ga–O"}, "atoms_within_3.5_Å_xyz": "H 0.00 0.00 0.00; Ga 0.32 1.60 0.24; Ga 0.27 -1.20 1.53; O 2.02 -0.46 0.99; Ga 2.28 -0.08 -0.91; O -1.64 1.76 0.80; O -0.40 2.20 -1.47; O -1.67 -1.18 1.81; O 1.09 0.06 -2.54; O 0.11 0.27 2.78; O 2.10 1.77 -0.66; O -0.39 -2.92 0.35; Ga -2.26 1.89 -0.91; Ga -2.43 0.50 1.85; Ga 0.62 -1.79 -2.49; O 2.03 -2.01 -1.33; O 0.86 2.61 1.68; O -1.14 -2.26 -2.41", "H's_wavenumbers_cm⁻¹": [1495, 1042, 873], "trapped_electrons'_Kohn–Sham_level_eV": {"r²SCAN": -1.78, "HSE06": -2.6, "DD-PBE0": -3.78, "HISS": -3.36, "HSE06, relaxed": -2.62}, "formation_energy_eV": {"r²SCAN": 4.59, "HSE06": 4.21, "DD-PBE0": 3.77, "HISS": 4.18, "HSE06, relaxed": 4.18}, "of_which_the_images'_correction_in_r²SCAN_eV": 0.09, "to_add_for_a_free_energy_eV": {"note": "Those two gases can't be in equilibrium together. In H₂, water sets a far lower potential for O, which wasn't calculated."}}], "level_(+1/−1)_from_the_conduction_edge_eV": {"r²SCAN": -0.19, "HSE06": -0.47, "DD-PBE0": -1.03, "HISS": -0.91, "HSE06, relaxed": -0.49}, "stable_charge_at_the_conduction_edge,_before_any_hop": {"r²SCAN": "−1", "HSE06": "−1", "DD-PBE0": "−1", "HISS": "−1", "HSE06, relaxed": "−1"}, "those_methods_agree_on_it": true, "formation_energy_of_this_site's_vacancy_with_no_H,_before_any_settling_elsewhere,_by_charge_eV": {"+2": {"r²SCAN": 6.82, "HSE06": 7.11, "DD-PBE0": 8.22, "HISS": 8.17, "HSE06, relaxed": 7.15}, "0": {"r²SCAN": 4.55, "HSE06": 4.26, "DD-PBE0": 4.34, "HISS": 4.54, "HSE06, relaxed": 4.26}}, "energy_of_filling_it_from_H₂,_for_each_H,_with_electrons_at_the_conduction_edge_eV": {"from charge 0 to +1": {"r²SCAN": 0.42, "HSE06": 0.89, "DD-PBE0": 1.48, "HISS": 1.46, "HSE06, relaxed": 0.91}, "from charge +2 to +1": {"r²SCAN": -1.86, "HSE06": -1.95, "DD-PBE0": -2.4, "HISS": -2.16, "HSE06, relaxed": -1.98}}, "notes": ["At charge −1, the film doesn't go back once the defect is undone, but in r²SCAN stays 0.31 eV over where it began."], "note_on_the_runs": "A run of rough relaxations has up to four, with the time of all and the steps of the longest.", "run_times": ["rough r²SCAN relaxations of a search, in our DFT code, 14 runs (180 atoms): 33 to 329 s each on 8 vCPUs (AMD EPYC).", "relaxations with a learned potential, and not DFT, 2 runs (180 atoms): 4 to 6 s each on one shared H100.", "rough r²SCAN relaxations of a search, in our DFT code, 69 runs (180 atoms): 136 to 2,622 s each on 4 vCPUs (AMD EPYC, AMD EPYC 9755, Intel Xeon).", "r²SCAN relaxation and single point, in our DFT code, 6 runs (180 atoms): 156 to 367 s each on 8 vCPUs (AMD EPYC, AMD EPYC 9755, Intel Xeon).", "single points in HSE06, DD-PBE0, HISS, with the search for lower states, in our DFT code, 3 runs (180 atoms): 37 to 128 s each on one H100.", "HSE06 relaxation and single point, in our DFT code, 3 runs (180 atoms): 24 to 55 s each on one H100.", "single points in HSE06, DD-PBE0, HISS, with the search for lower states, in our DFT code, 2 runs (180 atoms): 35 to 45 s each on one H200.", "HSE06 relaxation and single point, in our DFT code, 2 runs (180 atoms): 20 to 23 s each on one H200.", "r²SCAN force constants by finite differences, in our DFT code, 3 runs (180 atoms): 214 to 294 s each on 8 vCPUs (AMD EPYC, AMD EPYC 9755).", "the molecule O₂ in each method, in our DFT code (2 atoms): 46 s on one H200.", "the molecule H₂ in each method, in our DFT code (2 atoms): 47 s on one H200.", "single points in r²SCAN, HSE06, DD-PBE0, HISS, with the search for lower states, in our DFT code (180 atoms): 117 s on one H200.", "single points in HSE06, with the search for lower states, in our DFT code (180 atoms): 35 s on one H200."]}